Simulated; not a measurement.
{"formula": "Sr3AgFe2O8", "space_group": "Pmm2", "property": "relaxed structure and formation energy", "method": {"name": "r²SCAN+U (U = 2.5 eV on Fe)", "program": "dft", "known_error": "On oxides and halides with a U in our tests, it missed measured formation enthalpies by 0.03 eV per atom and volumes by 1% on average. Its competing phases and elements may have used any of our builds. Put on one zero, their energies agreed within 0.13 meV per atom in nine of ten, but about one magnetic run in fifty ended in another state."}, "notes": ["A learned potential took the relaxation's first steps, and DFT finished it. No distortion of lower symmetry was looked for, except any that an order of spins or orbitals brings, so the crystal may be unstable against one.", "The hull is built from a list of measured and predicted phases of these elements, in the same method. Most of those were relaxed by a learned potential and then loosely by DFT, which in a few left the potential's cell as it was.", "The energies of the metals with a U, and of O₂, F₂ and Cl₂, each have a shift that is fitted to measured formation enthalpies.", "The states at the Fermi level are averaged over about 0.1 eV.", "A label such as Sr1 counts that element's sites, in the structure's order.", "The formation energy is relative to fcc Ag, fcc Sr (ferromagnetic in r²SCAN, unlike the real metal; the moments lower that metal by about 8 meV per Sr atom), Fe's fitted energy and O₂'s fitted energy.", "Our list of phases has no other structure of this formula, so none was compared.", "r²SCAN+U can choose the wrong magnetic order, or give one to a crystal that really has none."], "caution": "Some of these results are doubtful; see the notes after them.", "structure": {"cell": {"a": 3.896, "b": 12.167, "c": 3.779}, "sites": [["Ag", "1a", 0, 0, 0], ["Sr", "1d", 0.5, 0.5, 0.4677], ["Sr", "2h", 0.5, 0.1878, 0.4648], ["Fe", "2g", 0, 0.3402, 0.9672], ["O", "1b", 0, 0.5, 0.9675], ["O", "1c", 0.5, 0, 0.1285], ["O", "2g", 0, 0.1674, 0.9586], ["O", "2g", 0, 0.3343, 0.4676], ["O", "2h", 0.5, 0.3368, 0.9694]], "relaxed_in": "r²SCAN+U (U = 2.5 eV on Fe)", "before_relaxation": {"source": "a calculated one, made by putting other elements into a structure from the Materials Project or the Crystallography Open Database and relaxing it with the learned potential PET-OMat", "space_group": "Pmm2", "cell": {"a": 3.949, "b": 12.245, "c": 3.842}, "sites": [["Ag", "1a", 0, 0, 0], ["Sr", "1d", 0.5, 0.5, 0.4662], ["Sr", "2h", 0.5, 0.1887, 0.4613], ["Fe", "2g", 0, 0.3395, 0.9652], ["O", "1b", 0, 0.5, 0.9656], ["O", "1c", 0.5, 0, 0.1327], ["O", "2g", 0, 0.1669, 0.9524], ["O", "2g", 0, 0.3346, 0.4652], ["O", "2h", 0.5, 0.3371, 0.9673]]}}, "values": {"formation_energy_eV_per_atom": -2.085, "energy_above_hull_meV_per_atom": 24, "band_gap_eV": 0.0, "states_at_fermi_level_per_eV_per_atom": 0.11, "unenhanced_sommerfeld_coefficient_mJ_per_K2_per_mol_of_atoms": 0.26, "density_g_per_cm3": 5.66, "volume_Å3_per_atom": 12.8, "magnetic_order": "antiferromagnetic", "kind_of_order_is_decided_in_this_method": true, "net_moment_μB_per_formula_unit": 0.0, "dimensions_of_bonding": 3, "is_polar": true, "nearest_neighbours_Å": {"Fe–O": 1.89, "Ag–O": 2.01, "Sr–O": 2.61}, "neighbours": {"Ag": "4 O (2 at 2.01 and 2 at 2.04 Å) [AgO₄, with angles of 91, 152 and 171°]", "Sr1": "12 O at 2.71 to 2.80 Å [SrO₁₂ cuboctahedron]", "Sr2": "9 O at 2.61 to 2.74 Å [1 more O at 3.39 Å]", "Fe": "6 O at 1.89 to 2.10 Å [FeO₆ octahedron, uneven bonds]", "O1, O4 and O5": "2 Fe at 1.89 to 1.95 Å (176 to 180° apart) and 4 Sr at 2.61 to 2.80 Å", "O2": "2 Ag at 2.01 Å (152° apart) and 2 Sr at 2.61 Å", "O3": "1 Ag at 2.04 Å, 1 Fe at 2.10 Å (Ag–O–Fe 175°) and 4 Sr (2 at 2.71 and 2 at 2.74 Å)"}, "shortest_distances_of_other_pairs_Å": {"Sr–Fe": 3.28, "Ag–Sr": 3.48, "Ag–Ag": 3.78, "Sr–Sr": 3.78, "Fe–Fe": 3.78}, "lowest_mixture_of_other_formulas": [{"formula": "Sr24Fe16O55", "space_group": "C2/m", "share_of_atoms": 0.485, "formation_energy_eV_per_atom": -2.423, "structure_is_from": "the Materials Project"}, {"formula": "Sr4Fe4O11", "space_group": "Cmmm", "share_of_atoms": 0.291, "formation_energy_eV_per_atom": -2.33, "structure_is_from": "the Materials Project"}, {"formula": "SrAg2O4", "space_group": "I4_1/a", "share_of_atoms": 0.143, "formation_energy_eV_per_atom": -1.195, "structure_is_by_analogy": true}, {"formula": "SrAg3O4", "space_group": "Pm-3n", "share_of_atoms": 0.082, "formation_energy_eV_per_atom": -1.05, "structure_is_from": "OQMD"}], "energy_above_that_mixture_meV_per_atom": 24}, "notes_on_the_results": {"notes": ["Through its 4 O, Ag shares edges with 4 Sr, and corners with 2 Ag (Ag–O–Ag 152°), 4 Sr and 2 Fe. Through its 12 O, Sr1 shares faces with 6 Sr and 8 Fe, and corners with 12 Sr. Through its 9 O, Sr2 shares faces with 5 Sr and 4 Fe, edges with 2 Ag, and corners with 2 Ag and 9 Sr. Through its 6 O, Fe shares faces with 8 Sr, and corners with 1 Ag and 5 Fe (Fe–O–Fe 176 to 180°).", "Occupations of the d shells' natural orbitals, out of 1 for each spin, with U = 2.5 eV on Fe: Fe, majority 1.00 × 3, 0.95, 0.86 and minority 0.30, 0.28, 0.15 × 2, 0.14.", "The electrons with a U may settle in several states, and this is the lowest that a search found in this cell.", "The crystal comes out as a metal with its U, which suits insulators: a U favours moments, and an order of charges or orbitals that would open a gap can be missed."]}, "run_times": {"relaxation_and_ground_state": ["r²SCAN+U single point, 4 runs (14 atoms, spin-polarised): from 21 s (50 k-points) to 68 s (486 k-points) on 4 vCPUs, summing to 2.4 min.", "r²SCAN+U search for the lowest filling of the orbitals, 2 runs (14 atoms, 18 k-points, spin-polarised, light settings): 21 to 22 s each on 4 vCPUs (AMD EPYC).", "r²SCAN+U relaxation (14 atoms, 196 k-points, spin-polarised, 7 steps): 98 s on 4 vCPUs (Intel Xeon Platinum 8488C).", "r²SCAN+U single point (14 atoms, 144 k-points, light settings): 2.3 min on 4 vCPUs (AMD EPYC).", "r²SCAN+U single point, 4 runs (14 atoms, spin-polarised, light settings): from 12 s (32 k-points) to 32 s (144 k-points) on 4 vCPUs (AMD EPYC), summing to 91 s.", "r²SCAN+U single point, 12 runs (spin-polarised): from 17 s (28 atoms, 72 k-points, light settings) to 38 s (14 atoms, 486 k-points) on 16 vCPUs (AMD EPYC), summing to 4.4 min.", "r²SCAN+U relaxation (14 atoms, 200 k-points, spin-polarised, 6 steps): 39 s on 16 vCPUs (AMD EPYC).", "r²SCAN+U single point with band energies (14 atoms, 486 k-points, bands at 351 k-points, spin-polarised): 63 s on 16 vCPUs (AMD EPYC).", "Together these used 2.2 vCPU-hours."]}}